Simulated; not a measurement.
{"formula": "Sr2AuZnSn2", "space_group": "P-6m2", "property": "Mössbauer parameters", "of": {"nucleus": "119Sn"}, "method": {"name": "r²SCAN", "program": "dft", "known_error": "In our tests its isomer shifts missed 27 measured ones by 0.12 mm/s on average, and its splittings were typically a quarter off, and too large for tin(II)."}, "notes": ["The parameters are for atoms at rest. Velocities are for the γ ray of 23.87 keV. The splitting has the sign of eQVzz, for the excited level's tabulated quadrupole moment Q of −132 mb (Stone, IAEA, INDC(NDS)-0833, 2021). A site's number counts its element's sites in the structure's order.", "The isomer shift is against CaSnO₃ or SnO₂, from the density at the nucleus by a straight line that is fitted to the measured shifts of 27 sites. How well it ranks similar crystals hasn't been tested.", "Spin–orbit coupling is left out, which can move the gradients at and beside Au and Sn. In our tests it moved some heavy elements' by next to nothing, and Bi's in Bi₂Se₃ by over half."], "values": {"sites": {"Sn1": {"isomer_shift_mm_per_s": 1.81, "quadrupole_splitting_mm_per_s": 0.74, "Vzz_1e21_V_per_m2": -8.96, "asymmetry": 0, "Vzz_axis": "along c"}, "Sn2": {"isomer_shift_mm_per_s": 1.81, "quadrupole_splitting_mm_per_s": 0.75, "Vzz_1e21_V_per_m2": -9.08, "asymmetry": 0, "Vzz_axis": "along c"}}, "mean_isomer_shift_mm_per_s": 1.81}, "structure": {"cell": {"a": 4.622, "c": 9.345}, "sites": [["Sr", "2g", 0, 0, 0.2456], ["Au", "1c", "1/3", "2/3", 0], ["Zn", "1f", "2/3", "1/3", 0.5], ["Sn", "1d", "1/3", "2/3", 0.5], ["Sn", "1e", "2/3", "1/3", 0]], "relaxed_in": "r²SCAN", "starting_structure": "a calculated one from the Open Quantum Materials Database"}, "ground_state": {"method": "r²SCAN", "program": "dft", "energy_above_hull_meV_per_atom": 29, "magnetic_order": "none"}, "notes_on_the_results": {"notes": ["At Sn2, a coarser mesh of k-points changes the quadrupole splitting by 0.09 mm/s.", "By Löwdin's projections, Sn1's valence shell holds 1.46 s and 3.67 p electrons, of which the p orbital along the axis of Vzz holds 1.32 electrons, and the two across it 1.18 each on average; Sn2's valence shell holds 1.41 s and 3.26 p electrons, of which the p orbital along the axis of Vzz holds 1.24 electrons, and the two across it 1.01 each on average. These counts move charge from anions to cations, so they compare only between sites with like neighbours, and to about 0.03 electron. In our tests such counts followed large changes of a gradient, but not always those of about 10%. In a few test crystals an s electron was worth about +3.6 mm/s of shift, and a p electron −0.4."]}, "run_times": {"this_property": ["r²SCAN single point with electric field gradients (6 atoms, 2,700 k-points): 15 s on 16 vCPUs (AMD EPYC).", "r²SCAN single point with electric field gradients (6 atoms, 1,372 k-points): 24 s on 4 vCPUs (AMD EPYC).", "r²SCAN single point (6 atoms, 726 k-points): 26 s on 4 vCPUs (AMD EPYC).", "Together these used 7.3 vCPU-minutes."]}}